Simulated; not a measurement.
{"formula": "BaTiO3", "space_group": "P4mm", "property": "the elastic constants, and the bulk, shear and Young's moduli", "method": {"name": "small strains, starting from the crystal as relaxed in r²SCAN+D4", "program": "our DFT code", "run_in": "r²SCAN+D4", "as_run": ["Our DFT code strained the relaxed crystal, in r²SCAN+D4."], "in_general": "The cell is strained slightly along each independent direction, its atoms are relaxed, and the elastic constants are read from the stresses, in the ground state's own method and magnetic order. The moduli are Hill's means for a dense polycrystal at 0 K. They say how a perfect crystal gives at first, and nothing of when it yields or breaks. Our DFT code, VASP or ABINIT gives the forces and stresses, and our own scripts fit the constants to them. Outside our DFT code they also relax the atoms, and they correct VASP's stress for its cutoff."}, "notes": ["Our DFT code strained the relaxed crystal, in r²SCAN+D4."], "caution": "Some of these results are doubtful; see the notes after them.", "structure": {"cell": {"a": 3.967, "c": 4.089}, "sites": [["Ba", "1a", 0, 0, 0], ["Ti", "1b", 0.5, 0.5, 0.4825], ["O", "1b", 0.5, 0.5, 0.036], ["O", "2c", 0.5, 0, 0.5206]], "relaxed_in": "r²SCAN+D4", "starting_structure": "a measured one from the Crystallography Open Database"}, "values": {"bulk_modulus_in_GPa": null, "shear_modulus_in_GPa": null, "Young's_modulus_in_GPa": null}, "notes_on_the_results": {"notes": ["Stiffness: no reliable result. Two cells with opposite strains lie on average 0.60 meV per atom lower than they would if their stress were linear in the strain, so the stresses give no reliable elastic constants. That happens where the atoms are about to shift off their places, and any strain of that kind tips them.", "A linear fit to the stresses all the same gives, in GPa, C₁₁ = 300, C₁₂ = 110, C₁₃ = 90.5, C₃₃ = 131, C₄₄ = 88.4, C₆₆ = 132 (atoms relaxed under strains of about 1%, x along a and y in the plane of a and b). Hill's mean of those gives a bulk modulus of 133 GPa and a shear modulus of 84.4 GPa. These numbers may be far off, and don't count as results."]}, "run_times": {"this_calculation": ["Our DFT code, r²SCAN+D4 relaxation in a fixed cell for the elastic constants, 5 runs (5 atoms, 250 k-points): from 4 s (1 step) to 44 s (9 steps) on 4 vCPUs (AMD EPYC), summing to 1.8 min.", "dftd4, D4 dispersion coefficients under strain (5 atoms): 1 s on 4 vCPUs (Intel Xeon).", "Together these used 7.4 vCPU-minutes."]}}